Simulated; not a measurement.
{"formula": "Rb4InBr5", "space_group": "I4", "property": "orbital make-up of the electronic states", "method": {"name": "r²SCAN+rVV10, with Löwdin's projections of the states", "program": "our DFT code", "known_error": "In our tests on 61 crystals, our DFT code and VASP agreed within 0.05 eV on a centre and 1 point on a share nine times in ten, but another choice of orbitals often changes a share by 10 to 60% of itself, and typically moves a centre by 0.1 eV, or by 0.3 for an early metal's d and 0.7 for a metal's p."}, "notes": ["Our DFT code projects the states on free atoms' orbitals, made orthogonal by Löwdin's method, and our own script averages over energy, so counts and shares are approximate.", "A shell's centre is the mean energy of the middle 80% of its filled states, over all its element's atoms, and its marks are the means around their 10% and 90% points. Its count includes its share of the bonds, so a formally empty shell has one too.", "Energies are from the valence-band top, and states are counted down to −17 eV. A shell may have gaps between its marks, so its centre is a mean and needn't be a level. Weight in a distant band can pull a mark far out, and the centre too.", "The shares of the highest filled and the lowest empty state are means over any states that are degenerate with them. Those within 0.3 eV can differ, since a flatter band nearby can outweigh that state.", "The rest of the states lies in shells that aren't named, such as most elements' outer s, or in no orbital, as between the atoms. Most metals' empty p shells aren't projected on, so their neighbours' counts and shares take in part of that weight.", "These states are calculated without spin–orbit coupling, which would split Br 4p, In 5p and Rb 4p.", "The remaining notes are on the crystal's structure and ground state.", "The gap of a halide in r²SCAN+rVV10 is typically 25 to 35% too narrow, by our tests."], "structure": {"cell": {"a": 10.68, "c": 6.83}, "sites": [["Rb", "8c", 0.0985, 0.2966, 0], ["In", "2a", 0, 0, 0.5304], ["Br", "2a", 0, 0, 0.1018], ["Br", "8c", 0.0969, 0.2956, 0.4995]], "relaxed_in": "r²SCAN+rVV10", "starting_structure": "a calculated one from the Alexandria database"}, "values": {"filled_shells": {"Rb 4p": {"electrons_per_atom": 6.0, "centre_eV": -10.25, "lower_mark_eV": -10.3, "upper_mark_eV": -10.2}, "In 5s": {"electrons_per_atom": 1.9, "centre_eV": -2.45, "lower_mark_eV": -4.3, "upper_mark_eV": -0.1}, "In 5p": {"electrons_per_atom": 0.9, "centre_eV": null, "lower_mark_eV": null, "upper_mark_eV": -1.1}, "Br 4p": {"electrons_per_atom": 5.7, "centre_eV": -2.01, "lower_mark_eV": -2.7, "upper_mark_eV": -1.6}}, "shares_within_0.3_eV_of_the_valence_band_top_percent": {"Br 4p": 48, "In 5s": 44, "In 5p": 5, "the rest": 3}, "shares_within_0.3_eV_of_the_conduction_band_bottom_percent": {"In 5p": 69, "Br 4p": 7, "In 5s": 2, "the rest": 22}, "shares_of_the_highest_filled_state_percent": {"Br 4p": 48, "In 5s": 46, "In 5p": 4, "the rest": 1}, "shares_of_the_lowest_empty_state_percent": {"In 5p": 73, "Br 4p": 6, "In 5s": 2, "the rest": 20}}, "ground_state": {"method": "r²SCAN+rVV10", "program": "our DFT code", "energy_above_hull_meV_per_atom": 21, "magnetic_order": "none"}, "notes_on_the_results": {"notes": ["Part of In 5p lies far down, among the s bands, which pull its lower mark down to −14.3 eV, and can pull its centre too, which comes out at −3.80 eV, so neither is given as a value.", "The highest energy at which Rb 4p holds most of the states is −10.16 eV, and the next band begins 5.85 eV above that."]}, "run_times": {"this_property": ["Our DFT code, r²SCAN+rVV10 single point with density of states (10 atoms, 5×5×5 k-mesh, 10×10×10 k-mesh for the density of states): 56 s on 16 vCPUs (Intel Xeon)."]}}